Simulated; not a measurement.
{"formula": "BaSrRh4Sn2", "space_group": "P-6m2", "property": "relaxed structure and formation energy", "method": {"name": "r²SCAN", "program": "dft", "known_error": "On alloys and other crystals with few anions or none in our tests, it missed measured formation enthalpies by 0.05 eV per atom and volumes by 1.5% on average. Its competing phases and elements may have used any of our builds. Put on one zero, their energies agreed within 0.13 meV per atom in nine of ten, but about one magnetic run in fifty ended in another state."}, "notes": ["The values with spin–orbit coupling rest on a further run, with no atom moved. All the others leave it out.", "The hull is built from a list of measured and predicted phases of these elements, in the same method. Most of those were relaxed by a learned potential and then loosely by DFT, which in a few left the potential's cell as it was.", "In our tests the cohesive energies of 22 transition metals missed by 0.4 eV per atom on average, and a compound carries its elements' errors in proportion.", "The states at the Fermi level are averaged over about 0.1 eV.", "A label such as Rh1 counts that element's sites, in the structure's order.", "The formation energy is relative to bcc Ba, fcc Sr (ferromagnetic in r²SCAN, unlike the real metal; the moments lower that metal by about 8 meV per Sr atom), fcc Rh and grey Sn.", "Our list of phases has no other structure of this formula, so none was compared.", "r²SCAN puts grey tin, the reference for Sn, about 0.1 eV per atom too far below white tin, the metal (against the real difference in Mehl et al., arXiv:2010.07168). So a metal's formation energy can be about 0.1 eV too high for each Sn atom, as our fit to measured intermetallics also finds, with a wide scatter. That changes its energy above the hull only where elemental Sn is a competing phase."], "structure": {"cell": {"a": 4.551, "c": 10.875}, "sites": [["Ba", "1a", 0, 0, 0], ["Sr", "1d", "1/3", "2/3", 0.5], ["Rh", "2g", 0, 0, 0.2938], ["Rh", "2h", "1/3", "2/3", 0.2212], ["Sn", "2i", "2/3", "1/3", 0.2587]], "relaxed_in": "r²SCAN", "before_relaxation": {"source": "a calculated one from the Open Quantum Materials Database", "space_group": "P-6m2", "cell": {"a": 4.553, "c": 10.822}, "sites": [["Ba", "1a", 0, 0, 0], ["Sr", "1d", "1/3", "2/3", 0.5], ["Rh", "2g", 0, 0, 0.3082], ["Rh", "2h", "1/3", "2/3", 0.2116], ["Sn", "2i", "2/3", "1/3", 0.259]]}}, "values": {"formation_energy_eV_per_atom": -0.487, "energy_above_hull_meV_per_atom": 53, "cohesive_energy_eV_per_atom": 4.5, "band_gap_eV": 0.0, "states_at_fermi_level_per_eV_per_atom": 0.6, "unenhanced_sommerfeld_coefficient_mJ_per_K2_per_mol_of_atoms": 1.41, "density_g_per_cm3": 7.44, "volume_Å3_per_atom": 24.38, "magnetic_order": "none", "formation_energy_with_spin_orbit_eV_per_atom": -0.486, "band_gap_with_spin_orbit_eV": 0.0, "states_at_fermi_level_with_spin_orbit_per_eV_per_atom": 0.62, "dimensions_of_bonding": 3, "is_polar": false, "nearest_neighbours_Å": {"Rh–Sn": 2.66, "Sr–Rh": 3.03, "Ba–Rh": 3.2}, "neighbours": {"Ba": "8 Rh (2 at 3.20 and 6 at 3.56 Å) and 6 Sn at 3.85 Å", "Sr": "8 Rh (2 at 3.03 and 6 at 3.45 Å, the nearest two 180° apart) and 6 Sn at 3.71 Å", "Rh1": "3 Sn at 2.66 Å, 3 Rh at 2.74 Å, 1 Ba at 3.20 Å and 3 Sr at 3.45 Å", "Rh2": "3 Sn at 2.66 Å, 3 Rh at 2.74 Å, 1 Sr at 3.03 Å and 3 Ba at 3.56 Å", "Sn": "6 Rh at 2.66 Å, 3 Sr at 3.71 Å and 3 Ba at 3.85 Å [distorted icosahedron]"}, "lowest_mixture_of_other_formulas": [{"formula": "BaRh3Sn2", "space_group": "P6/mmm", "share_of_atoms": 0.333, "formation_energy_eV_per_atom": -0.59, "structure_is_from": "Alexandria"}, {"formula": "Sr4Rh9Sn5", "space_group": "R-3m", "share_of_atoms": 0.25, "formation_energy_eV_per_atom": -0.581, "structure_is_from": "our own calculations"}, {"formula": "SrRh2", "space_group": "Fd-3m", "share_of_atoms": 0.208, "formation_energy_eV_per_atom": -0.278, "structure_is_from": "the Materials Project"}, {"formula": "BaRhSn", "space_group": "P2_1/c", "share_of_atoms": 0.208, "formation_energy_eV_per_atom": -0.675, "structure_is_from": "OQMD"}], "energy_above_that_mixture_meV_per_atom": 53}, "notes_on_the_results": {"notes": ["DFT reaches this structure both by itself and after a learned potential has taken the relaxation's first steps. No distortion of lower symmetry was looked for, except any that an order of spins or orbitals brings, so the crystal may be unstable against one.", "No lower state came from starting with parallel spins."]}, "run_times": {"relaxation_and_ground_state": ["The learned potential PET-MAD, first guess at the structure, which DFT may not use (8 atoms): 17 s on 4 vCPUs (AMD EPYC).", "r²SCAN single point, 6 runs (8 atoms): from 14 s (256 k-points, light settings) to 24 s (256 k-points, spin-polarised, light settings) on 4 vCPUs (AMD EPYC), summing to 1.9 min.", "r²SCAN relaxation, 3 runs (8 atoms): from 16 s (108 k-points, 4 steps) to 43 s (256 k-points, 8 steps) on 4 vCPUs (AMD EPYC), summing to 84 s.", "r²SCAN single point with band energies (8 atoms, 324 k-points, bands at 120 k-points): 44 s on 4 vCPUs (AMD EPYC).", "r²SCAN single point with density of states (8 atoms, 147 k-points, 1,176-point k-mesh for the density of states): 29 s on 4 vCPUs (AMD EPYC).", "r²SCAN+SOC single point with density of states (8 atoms, 147 k-points, 1,176-point k-mesh for the density of states): 24 s on 16 vCPUs (AMD EPYC).", "Together these used 26 vCPU-minutes."]}}